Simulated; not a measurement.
{"reaction": "[Co(C₂O₄)(H₂O)₄]⁺ ⇌ [Co(C₂O₄)(OH)(H₂O)₃] + H⁺", "what": "Loss of a proton from Co(III) with 1 × oxalate, at a net charge of +1", "ligand": {"name": "oxalate", "as_a_neutral_molecule": "C₂H₂O₄", "SMILES_without_its_movable_protons,_and_with_its_donors_numbered": "[O-:1]C(=[O:2])C([O-:3])=[O:4]"}, "about": "An equilibrium in water at 25 °C and infinite dilution, of the sort that decides what wet etches, cleans and polishes dissolve and keep in solution. A complex here has one central atom, and is given in its lowest form found, with whatever number of bound waters that has. Ions and ligands are crossed to fill series, so many of these species would really precipitate, polymerise or react further, or form too slowly to be seen, and none of that is considered.", "series": ["Loss of a proton from M(III) with 1 × oxalate, at a net charge of +1", "Loss of a proton from Co(III) with 1 × L, at a net charge of +1", "Loss of a proton from Co(III) with n × oxalate, at a net charge of +3 − 2n", "Loss of a proton from Co(III) with 1 × oxalate, at a net charge of q"], "method": {"solvent": "There are two models of the water, both inside a continuum. The fuller one gives each solute 12 explicit outer waters, beyond any that are bound to its centre. The other has no outer waters. The continuum has no hydrogen bonds, and hydrates small or highly charged ions too weakly, so without outer waters a reaction that neutralises charge is often too favourable by many powers of ten.", "structures": "The learned potential OrbMol-v2, with a cheap continuum and corrections from DFT, searched the number of bound waters, the donors, the protons' places, the shape and the conformation. The lowest forms were then relaxed in B3LYP-D4 by PySCF, in C-PCM water with SMD's radii, with def2-SVP on H to F, def2-TZVP on heavier atoms (less the main groups' f functions), and diffuse functions on N, chalcogens and halogens. They were ranked by their free energy in ωB97M-V, the main method, less 8 kJ/mol for each bound water, which is our estimate of its gain from outer waters. The lowest was given outer waters, as were any close second and any likely form with one or two more bound waters, which may last only among outer ones. The lowest of those was then taken, by that method and the potential's vibrations, or by DFT's own where those were in doubt. It's used in every method. The model with no outer waters uses the form from which that cluster was begun, which needn't be its own lowest. Except under its clusters, a species is described below as it is with no outer waters.", "outer_waters": "The learned potential searched about 250 arrangements of the outer waters on that form, and B3LYP-D4 relaxed the whole of the likeliest cluster in which the solute keeps its protons and ligands. Its vibrations are from one-sided differences of DFT's forces, less the potential's estimate of their anharmonic error. A solute X has the chemical potential of X(H₂O)₁₂, less that of (H₂O)₁₂ at a twelfth of the liquid's concentration. One minimum so stands for the liquid's many arrangements. Bound waters may come off as it relaxes, which leaves more than 12 outer ones, and those further ones are subtracted at water's own chemical potential. The solute's conformation isn't searched again among the waters, so it may keep an inner hydrogen bond that they would really open. A free ligand, or an ion with only water's ligands, usually has the mean of two or three independent searches. Any CCSD(T) value with outer waters is ωB97M-V's, plus what CCSD(T) changes in the reaction without them, in which each proton is for this counted as H₃O⁺ less H₂O. There is none if a species has another form among the waters.", "free_energies": "All methods share the terms for nuclear motion: a rigid rotor with B3LYP-D4's unscaled harmonic vibrations, from differences of its forces, with Grimme's free-rotor entropy for modes under about 100 cm⁻¹. Small imaginary wavenumbers, which waters' nearly free turns often give, count as real. The terms include the spin's multiplicity and the symmetry number, which for a complex and its clusters is that of its donors on the nearest ideal polyhedron, halved if it's chiral and its ligand isn't. A linear complex has the whole molecule's, if that is larger. Other forms, conformers and orbital degeneracy aren't counted. Solutes are at 1 mol/L, and water is the pure liquid.", "stand_ins": "So it searched again, with a closed-shell element standing in for the centre, for the forms of [Co(C₂O₄)(H₂O)₄]⁺, and for the forms of [Co(C₂O₄)(OH)(H₂O)₃]. DFT relaxed both results with the real element, and the second was taken if it was clearly lower or a new form.", "energies": "Final energies are single points by PySCF, in the def2-TZVPD basis with density fitting, in SMD's continuum of water at 25 °C, with SMD18's radii for Br and I and at least 2 Å for each metal. Elements past Kr have def2's scalar-relativistic core potentials, and there is no other relativity, no spin–orbit coupling and no counterpoise correction. The second continuum is C-PCM, with 1.2 times the van der Waals radii (1.32 Å for H, and at least 2.4 Å for metals) and no surface tensions. The values in a vacuum are on the same structures. There most ions with two or more negative charges don't bind their last electrons, which only the basis holds in. CCSD(T) is a composite estimate of its basis limit in a vacuum, with ωB97M-V's solvation energy added: Hartree–Fock in quadruple zeta, MP2's correlation extrapolated from triple and quadruple zeta (both by PySCF), and Psi4's DLPNO-CCSD(T) less its local MP2 in triple zeta, with its normal cut-offs, but for a tight one on pairs and looser ones on triples. The bases are jun-cc-pV(n+d)Z for H, B to F and Al to Cl, cc-pwCVnZ for the d block, and aug-cc-pwCVnZ less its highest diffuse shell for the heavier p block, with core potentials from Cu on. The d block's outer cores and the heavier p block's d shells are correlated, and other cores are frozen. On 14 small reactions of ours, the local approximation was 0.014 eV (0.6% of their mean size) from canonical CCSD(T) on average, and at most 0.04 eV (3%), and bound every complex a little too weakly.", "water": "With outer waters, a water molecule's chemical potential is the step from (H₂O)₁₂ to (H₂O)₁₃, by the means of about 16 searches of each. Without them, it's that of one molecule in the continuum, at 55.34 mol/L.", "protons": "With outer waters, the proton's chemical potential is calculated, as the step from (H₂O)₁₂ to H⁺(H₂O)₁₂. Without them it isn't calculated: its hydration free energy is −1112.5 kJ/mol, which Tissandier and colleagues derived from measurements (as given by Kelly, Cramer and Truhlar, J. Phys. Chem. B 111, 408).", "properties": "Charges, spins and Wiberg's bond orders are of ωB97M-V's orbitals in SMD, in intrinsic atomic orbitals that are built on the free atoms' Hartree–Fock orbitals. The frontier levels are that calculation's too, where the lowest empty one is often a diffuse state, and the dipole is about the centre of mass.", "tests": "Of 464 species that were searched again with twice the starts, 13 came out over 14 kJ/mol lower with outer waters, which is 2.5 powers of ten in a constant, and 13 as much higher. The largest fall was 25 kJ/mol. Of 925 searches of outer waters on ions that had several, 1 ended over 25 kJ/mol above their middle one, or the lower of two. Such a stray is left out, but wouldn't be noticed in a complex with a ligand, which nearly always has only one. In 189 reactions with no outer waters, ωB97M-V/def2-QZVPPD was 2.9 kJ/mol from the main method on average (4.2% of their free energies' mean size). In 189 reactions with no outer waters, ωB97M-V by Psi4 was 0.9 kJ/mol from the main method on average (1.3% of their free energies' mean size).", "runs": "The runs below include those on rival forms, whose warnings needn't apply to the forms that are used."}, "doubts": ["Some of these results are doubtful; see the notes after them."], "results": [{"model": "with 12 outer waters", "equation": "[Co(C₂O₄)(H₂O)₄]⁺ ⇌ [Co(C₂O₄)(OH)(H₂O)₃] + H⁺", "known_error": "Against 183 pKa values of complexes and oxoacids that were measured, or follow from measured constants, ωB97M-V's values with 12 outer waters were 1.6 powers of ten off on average (26% of their mean size), with a mean error of −0.3. The other methods' average misses were: PBE0-D3(BJ) 2.2, r²SCAN-D4 2.6, CCSD(T) 2.1 (on 81). Between like-charged cases that differ only in the ion or the ligand, the 1548 changes were off by 55% of their measured mean size, and 90% of the 1221 of a power of ten or more had the right sign. Within one oxidation state, the 563 changes were off by 80% of their measured mean size, and 85% of the 362 of a power of ten or more had the right sign. The check of ωB97M-V, whose marks were 2 powers of ten, 50% and 85%, was missed. For the 50 with this case's charges, the mean error was −0.1, with a standard deviation of 2.5. Too few have this ion or this ligand to give an error for those.", "scatter": "Independent searches of one solute's outer waters scatter by about 6 kJ/mol, which here is a standard deviation of about 1.4 in the value.", "pKa": {"ωB97M-V": 5.3, "PBE0-D3(BJ)": 4.4, "r²SCAN-D4": 4.1, "CCSD(T)": 7.0}, "agreement": "The 4 methods agree in sign, and span 2.9, or 55% of ωB97M-V's value. They share the structures and the model of the water, whose errors aren't in that spread."}, {"model": "with no outer waters", "equation": "[Co(C₂O₄)(H₂O)₄]⁺ ⇌ [Co(C₂O₄)(OH)(H₂O)₃] + H⁺", "known_error": "Against 184 pKa values of complexes and oxoacids that were measured, or follow from measured constants, ωB97M-V's values with no outer waters were 3.7 powers of ten off on average (61% of their mean size), with a mean error of −1.6. The other methods' average misses were: PBE0-D3(BJ) 3.7, r²SCAN-D4 3.6, LC-ωPBE-D3(BJ) 3.8, CCSD(T) 4.3 (on 98). Between like-charged cases that differ only in the ion or the ligand, the 1583 changes were off by 91% of their measured mean size, and 87% of the 1256 of a power of ten or more had the right sign. Within one oxidation state, the 564 changes were off by 118% of their measured mean size, and 85% of the 363 of a power of ten or more had the right sign. The check of ωB97M-V, whose marks were 2 powers of ten, 50% and 85%, was missed. For the 50 with this case's charges, the mean error was −2.6, with a standard deviation of 3.1. Too few have this ion or this ligand to give an error for those.", "pKa": {"ωB97M-V": -1.8, "PBE0-D3(BJ)": 0.8, "r²SCAN-D4": -0.5, "LC-ωPBE-D3(BJ)": 0.8, "CCSD(T)": 1.6}, "agreement": "The 5 methods differ in sign, and span 3.4, or 189% of ωB97M-V's value. They share the structures and the model of the water, whose errors aren't in that spread.", "in_another_continuum": {"ωB97M-V in C-PCM": -5.1}}], "free_energy's_parts_kJ_per_mol": {"ωB97M-V energy in a vacuum": 855.4, "ωB97M-V SMD solvation": 306.3, "the protons' cited hydration": -1112.5, "B3LYP-D4 nuclear motion, with spin and symmetry": -59.2, "total with no outer waters": -10.0, "ωB97M-V change to the model with outer waters": 40.2, "total with 12 outer waters": 30.2}, "species": [{"species": "[Co(C₂O₄)(H₂O)₄]⁺", "spin": "singlet", "spins_tried": ["singlet", "quintet"], "coordination_number": 6, "shape": "octahedral", "opposite_each_other": ["H₂O and H₂O", "H₂O and carboxyl O of C₂O₄", "H₂O and carboxyl O of C₂O₄"], "bonds_to_the_centre": [{"donor": "carboxyl O of C₂O₄", "B3LYP-D4_lengths_Å": [1.867, 1.867], "ωB97M-V_bond_orders": [0.47, 0.47]}, {"donor": "H₂O", "B3LYP-D4_lengths_Å": [1.927, 1.928, 1.947, 1.947], "ωB97M-V_bond_orders": [0.34, 0.34, 0.29, 0.29]}], "ωB97M-V_charges_e": {"Co": 1.48, "C₂O₄": -1.31, "H₂O, on average": 0.21}, "most_positive_proton": {"on": "O", "ωB97M-V_charge_e": 0.453, "B3LYP-D4_bond_length_Å": 0.975}, "ωB97M-V_levels_eV": {"highest filled": -10.36, "lowest empty": -0.834}, "ωB97M-V_dipole_D": 26.22, "ωB97M-V_SMD_solvation_energy_kJ_per_mol": -526.1, "CCSD_T1_diagnostic": 0.0317, "B3LYP-D4_zero_point_energy_kJ_per_mol": 345.6, "symmetry_number": 2, "searched": {"relaxations by the learned potential": 1100, "constitutions ranked by DFT": 62, "forms that DFT began to relax": 30}, "other_forms": [{"form": "[Co(C₂HO₄)(OH)(H₂O)₃]⁺", "spin": "quintet", "shape": "octahedral", "donors": {"carboxyl O of C₂HO₄": 2, "H₂O": 3, "OH": 1}, "the_ligands'_movable_protons_are_on": {"carboxyl O": 1}, "free_energy_above_it_with_no_outer_waters_kJ_per_mol": {"ωB97M-V": 51.3, "PBE0-D3(BJ)": 15.6, "r²SCAN-D4": 46.0, "LC-ωPBE-D3(BJ)": 47.8}}], "B3LYP-D4_harmonic_wavenumbers_cm⁻¹": "42 74 83 99 150 160 190 194 204 216 226 239 262 307 342 346 385 431 464 473 476 492 586 604 606 635 652 677 781 798 805 816 838 844 912 1275 1387 1581 1584 1593 1594 1723 1750 3696 3700 3703 3707 3768 3770 3772 3774", "B3LYP-D4_atoms_Å": "Co 0.000 0.000 0.000; O 0.506 0.147 -1.792; C -0.164 1.050 -2.441; O 0.000 1.327 -3.618; C -1.228 1.768 -1.566; O -1.251 1.344 -0.339; O -1.954 2.639 -2.016; O 1.281 1.361 0.472; O -0.604 -0.192 1.841; O -1.292 -1.337 -0.505; O 1.376 -1.334 0.345; H 0.108 -0.090 2.500; H -1.494 -1.952 0.224; H 0.885 2.085 0.991; H 1.813 -1.632 -0.473; H -1.281 0.468 2.076; H 2.008 1.006 1.016; H -0.986 -1.888 -1.249; H 1.045 -2.141 0.779", "its_clusters_with_outer_waters": [{"hydrogen_bonds_given_to_the_outer_waters": 8, "hydrogen_bonds_taken_from_them": 3, "ωB97M-V_charge_on_them_e": 0.59, "B3LYP-D4_bonds_to_the_centre_Å": {"carboxyl O of C₂O₄": [1.876, 1.906], "H₂O": [1.92, 1.931, 1.933, 1.937]}, "ωB97M-V_chemical_potential_less_that_with_no_outer_waters_kJ_per_mol": -61.4}], "the_first_cluster's_B3LYP-D4_atoms_Å": "Co 0.000 0.000 0.000; O 0.472 0.040 -1.815; C -0.283 0.786 -2.539; O -0.174 0.908 -3.758; C -1.363 1.550 -1.729; O -1.313 1.303 -0.457; O -2.153 2.312 -2.268; O 1.273 1.403 0.311; O -0.552 -0.063 1.856; O -1.267 -1.382 -0.468; O 1.376 -1.298 0.386; H 0.168 -0.445 2.428; H -1.656 -1.817 0.334; H 1.514 1.530 1.279; H 1.861 -1.528 -0.453; H -0.749 0.834 2.276; H 2.125 1.179 -0.168; H -0.791 -2.111 -0.967; H 1.017 -2.161 0.737; O -2.072 3.564 1.032; H -3.036 3.653 1.077; H -1.914 2.779 0.465; O -2.035 -2.458 1.894; H -2.928 -2.703 2.179; H -1.827 -1.604 2.319; O 1.437 -0.929 3.462; H 2.008 -1.593 3.044; H 1.208 -1.294 4.331; O -0.903 2.229 3.084; H -1.377 2.823 2.450; H -1.465 2.159 3.892; O 4.708 -3.671 -2.149; H 5.435 -3.493 -1.532; H 4.432 -4.579 -1.943; O 1.982 -0.879 -4.383; H 1.223 -0.269 -4.255; H 1.664 -1.548 -5.008; O 1.826 1.823 2.872; H 0.909 2.110 3.088; H 1.867 0.907 3.213; O 3.469 0.740 -1.058; H 4.273 0.699 -0.518; H 3.312 -0.184 -1.355; O 2.649 -1.872 -1.900; H 3.389 -2.517 -1.999; H 2.409 -1.549 -2.804; O 0.111 -3.377 -1.615; H 0.970 -2.962 -1.833; H 0.265 -3.778 -0.736; O 0.368 -3.643 1.209; H 0.833 -4.161 1.883; H -0.505 -3.407 1.594; O -2.463 2.022 5.341; H -3.046 1.247 5.320; H -1.937 1.908 6.149"}, {"species": "[Co(C₂O₄)(OH)(H₂O)₃]", "spin": "singlet", "spins_tried": ["singlet", "quintet"], "coordination_number": 6, "shape": "octahedral", "opposite_each_other": ["H₂O and OH", "H₂O and carboxyl O of C₂O₄", "H₂O and carboxyl O of C₂O₄"], "bonds_to_the_centre": [{"donor": "carboxyl O of C₂O₄", "B3LYP-D4_lengths_Å": [1.879, 1.884], "ωB97M-V_bond_orders": [0.43, 0.42]}, {"donor": "OH", "B3LYP-D4_lengths_Å": [1.844], "ωB97M-V_bond_orders": [0.58]}, {"donor": "H₂O", "B3LYP-D4_lengths_Å": [1.961, 1.962, 1.997], "ωB97M-V_bond_orders": [0.28, 0.28, 0.23]}], "ωB97M-V_charges_e": {"Co": 1.46, "C₂O₄": -1.39, "H₂O, on average": 0.17, "OH": -0.56}, "most_positive_proton": {"on": "O", "ωB97M-V_charge_e": 0.445, "B3LYP-D4_bond_length_Å": 0.974}, "ωB97M-V_levels_eV": {"highest filled": -10.141, "lowest empty": 0.011}, "ωB97M-V_dipole_D": 18.19, "ωB97M-V_SMD_solvation_energy_kJ_per_mol": -219.8, "CCSD_T1_diagnostic": 0.0298, "B3LYP-D4_zero_point_energy_kJ_per_mol": 309.3, "symmetry_number": 1, "searched": {"relaxations by the learned potential": 660, "constitutions ranked by DFT": 59, "forms that DFT began to relax": 26}, "other_forms": [{"form": "[Co(C₂O₄)(OH)(H₂O)₃]", "spin": "quintet", "shape": "octahedral", "donors": {"carboxyl O of C₂O₄": 2, "OH": 1, "H₂O": 3}, "free_energy_above_it_with_no_outer_waters_kJ_per_mol": {"ωB97M-V": 30.5, "PBE0-D3(BJ)": -7.0, "r²SCAN-D4": 24.6, "LC-ωPBE-D3(BJ)": 28.1}}], "B3LYP-D4_harmonic_wavenumbers_cm⁻¹": "4 78 78 115 136 163 168 192 194 209 221 240 264 294 338 344 369 392 442 450 475 574 585 601 610 617 637 719 740 752 809 848 914 975 1293 1405 1568 1588 1591 1706 1730 3698 3712 3721 3776 3783 3790 3792", "B3LYP-D4_atoms_Å": "Co 0.000 0.000 0.000; O 0.926 -0.047 -1.634; C 0.881 -1.200 -2.222; O 1.420 -1.467 -3.287; C 0.058 -2.258 -1.433; O -0.427 -1.806 -0.324; O -0.089 -3.399 -1.854; O 1.650 -0.528 0.992; O -0.953 -0.065 1.714; O 0.484 1.872 0.331; O -1.559 0.612 -0.771; H 1.560 -1.407 1.399; H 2.423 -0.597 0.405; H -0.686 0.648 2.320; H -1.902 0.077 1.549; H 1.366 2.108 -0.007; H -0.150 2.410 -0.177; H -1.517 0.458 -1.727", "its_clusters_with_outer_waters": [{"hydrogen_bonds_given_to_the_outer_waters": 5, "hydrogen_bonds_taken_from_them": 5, "ωB97M-V_charge_on_them_e": 0.09, "B3LYP-D4_bonds_to_the_centre_Å": {"carboxyl O of C₂O₄": [1.895, 1.898], "OH": [1.874], "H₂O": [1.932, 1.941, 1.963]}, "ωB97M-V_chemical_potential_less_that_with_no_outer_waters_kJ_per_mol": -28.2}], "the_first_cluster's_B3LYP-D4_atoms_Å": "Co 0.000 0.000 0.000; O 1.407 -0.619 -1.109; C 1.368 -1.882 -1.331; O 2.163 -2.498 -2.040; C 0.205 -2.605 -0.601; O -0.470 -1.831 0.173; O -0.022 -3.801 -0.772; O 1.236 -0.228 1.508; O -1.467 0.540 1.135; O 0.529 1.861 -0.153; O -1.144 0.100 -1.481; H 0.833 -0.022 2.384; H 2.074 0.305 1.391; H -1.226 0.640 2.085; H -1.920 1.369 0.803; H 1.335 2.014 -0.738; H -0.184 2.432 -0.487; H -1.558 0.977 -1.504; O -3.388 -1.299 -0.925; H -2.517 -0.855 -1.115; H -3.231 -2.266 -1.026; O -0.489 -0.005 3.573; H -0.569 0.250 4.503; H -0.928 -0.891 3.466; O 2.750 2.160 -1.500; H 2.722 1.668 -2.370; H 3.025 3.066 -1.708; O -4.086 -1.394 1.746; H -3.823 -1.297 0.797; H -4.218 -0.487 2.058; O 2.566 0.827 -3.823; H 3.140 0.046 -3.798; H 1.642 0.460 -3.848; O -4.826 1.063 -0.956; H -4.455 0.152 -0.974; H -5.549 1.026 -0.311; O 3.522 1.018 0.939; H 3.793 1.743 1.523; H 3.361 1.440 0.064; O -2.839 -4.037 -1.008; H -1.873 -4.061 -0.835; H -3.239 -4.443 -0.224; O -2.664 2.515 -0.114; H -3.503 2.070 -0.401; H -2.936 3.330 0.334; O -1.650 -2.314 2.735; H -2.551 -2.009 2.470; H -1.165 -2.306 1.886; O 0.037 -0.166 -3.858; H -0.402 -0.059 -2.963; H -0.546 0.286 -4.486; O 2.445 -5.252 -2.459; H 3.311 -5.286 -2.891; H 2.294 -4.297 -2.285"}], "notes_on_the_results": {"doubts": ["[Co(C₂O₄)(H₂O)₄]⁺: CCSD's T1 diagnostic is large, at 0.032, so CCSD(T) is less sure than usual."]}, "run_times": ["a search by a learned potential (OrbMol-v2, with a cheap continuum), with single points by B3LYP-D4 in C-PCM water in PySCF, 2 runs (22 atoms): 325 to 623 s each on 16 vCPUs (AMD EPYC).", "relaxation of the likeliest forms by B3LYP-D4 in C-PCM water, in PySCF, 6 runs (18 to 22 atoms): 537 to 2,137 s each on 8 vCPUs (AMD EPYC, Intel Xeon).", "a search by a learned potential (OrbMol-v2, with a cheap continuum), with single points and forces by B3LYP-D4 in C-PCM water in PySCF, 4 runs (21 to 22 atoms): 373 to 1,121 s each on 16 vCPUs (AMD EPYC).", "a search by a learned potential (OrbMol-v2, with a cheap continuum and a closed-shell stand-in for the centre), with single points and forces by B3LYP-D4 in C-PCM water in PySCF, 2 runs (21 to 22 atoms): 1,361 to 1,559 s each on 16 vCPUs (Intel Xeon).", "relaxation of the likeliest forms by B3LYP-D4 in C-PCM water, in PySCF, 2 runs (22 atoms): 1,820 to 5,280 s each on 16 vCPUs (AMD EPYC).", "a search by a learned potential (OrbMol-v2, with a cheap continuum), with single points by B3LYP-D4 in C-PCM water in PySCF (3 atoms): 18 s on 8 vCPUs (AMD EPYC).", "relaxation of the likeliest forms by B3LYP-D4 in C-PCM water, in PySCF (3 atoms): 17 s on 4 vCPUs (AMD EPYC).", "vibrations by B3LYP-D4 in C-PCM water, in PySCF (3 atoms): 5 s on 4 vCPUs (AMD EPYC).", "def2-TZVPD single points in PySCF, in four functionals in SMD water, and in ωB97M-V also in C-PCM and a vacuum, 21 runs (3 to 22 atoms): 11 to 4,554 s each on 4 vCPUs (AMD EPYC, Intel Xeon).", "vibrations by B3LYP-D4 in C-PCM water, in PySCF, 5 runs (18 to 19 atoms): 440 to 779 s each on 16 vCPUs (AMD EPYC, Intel Xeon).", "a search of outer waters by a learned potential (OrbMol-v2, with a cheap continuum), 2 runs (54 to 55 atoms): 743 to 1,219 s each on 32 vCPUs (AMD EPYC, Intel Xeon).", "relaxation with outer waters by B3LYP-D4 in C-PCM water, in PySCF, 2 runs (54 to 55 atoms): 1,098 to 1,344 s each on 16 vCPUs (AMD EPYC, Intel Xeon).", "vibrations with outer waters by B3LYP-D4 in C-PCM water, in PySCF, 5 runs (54 to 55 atoms): 1,569 to 5,131 s each on 32 vCPUs (AMD EPYC).", "def2-TZVPD single points in PySCF, in three functionals in SMD water, 2 runs (54 to 55 atoms): 1,159 to 1,419 s each on 32 vCPUs (AMD EPYC, Intel Xeon)."]}